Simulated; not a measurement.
{"material": "monolayer GeSe on Ni(100)", "family": "contacts to monolayer semiconductors", "design": {"channel": "GeSe", "contact": "Ni", "face": "(100)"}, "method": "r²SCAN+rVV10 with PAW at 420 eV and 0.1 eV of Gaussian smearing relaxes one sheet on a slab at least 6.5 Å thick, from a structure that the learned potential PET-MAD has chosen and relaxed. A metal's values are the mean of two thicknesses. The free sheet's band edges are HSE06's, with spin–orbit shifts from r²SCAN in VASP.", "check_against_measurements": {"summary": "Against published spectra of 18 monolayers on clean conductors (such as those of Bruix et al.), hole barriers were 0.20 eV off (root mean square, and 0.64 at worst), and the change from one channel to another 0.13 eV off, while three monolayer transistors' electron barriers (Xing et al. and Liu et al.) were 0.16 to 0.63 eV under the calculated ones. The change from one contact to another is much less sure: in those spectra it was 0.23 eV off, no better than predicting no change (0.20), and in devices, mostly of thicker flakes that were calculated as one sheet, it was 0.34 eV off against 0.42, a gain that rests on one laboratory's series, with only 5 of 14 large calculated changes measured at half their size or more. One more measured contact gave no result, as its relaxation didn't settle. A later comparison, with one spectrum each of MoSSe, WSSe, PtTe₂, phosphorene, arsenene and PbI₂ (such as that of Sakano et al.), was worse: their hole barriers were 0.38 eV off (0.73 for phosphorene), and a change of channel 0.41 eV, against 0.73 for predicting none. Beyond those, only the dichalcogenides of Mo and W, PtSe₂, InSe and GaSe were compared. The other properties, the metallic compounds and most of the other contacts weren't.", "properties": {"electron barrier": {"bar": "missed, with an error of 0.23 eV in a change of contact in spectra, against 0.20 for predicting no change, though it met the bar in devices and, over all the spectra, for a change of channel", "least_change_taken_as_resolved": "0.45 eV"}, "hole barrier": {"bar": "missed, with an error of 0.23 eV in a change of contact in spectra, against 0.20 for predicting no change, though it met the bar in devices and, over all the spectra, for a change of channel", "least_change_taken_as_resolved": "0.45 eV"}}, "failed": {"a barrier's change between two contacts, against spectra": "an error in a change of 0.23 eV, against a bar of 0.40 and 0.20 for predicting no change, though it beat that against devices"}}, "no_result": "The electrons did not reach self-consistency.", "run_times": ["starting structure from the learned potential PET-MAD, 2 runs (128 to 148 atoms): 115 to 214 s each on 16 vCPUs (AMD EPYC).", "r²SCAN+rVV10 relaxation in our DFT code, 2 runs (128 to 148 atoms): 2,601 to 2,750 s each on 60 vCPUs (AMD EPYC).", "a step, with no result, 2 runs: 3,688 to 6,105 s each on 60 vCPUs (AMD EPYC).", "r²SCAN+rVV10 single point in our DFT code, 2 runs (128 to 148 atoms): 1,690 to 11,796 s each on 60 vCPUs (AMD EPYC)."]}